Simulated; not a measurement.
{"formula": "K2Sb(SO4)F3", "space_group": "P2_12_12_1", "property": "effective masses", "method": {"name": "r²SCAN without spin–orbit coupling or phonons, as the bare bands' conductivity masses, averaged over each edge's carriers at 300 K", "program": "The DFT code and BoltzTraP2 26.3.1"}, "notes": ["A carrier's mass is the harmonic mean over directions.", "The distance to the next band is the least at one k-point, among the states within 0.1 eV of the edge.", "Spin–orbit coupling on its heavy atoms can change the masses markedly.", "Values are capped at 50 mₑ. A heavier mass is only rough, and the interpolation's noise can make it far too light.", "Coordinates of k are in the reciprocal axes of the conventional cell.", "The remaining notes are on the crystal's structure and ground state.", "The gap in r²SCAN is typically 20 to 30% too narrow, by our tests."], "caution": "Some of these results are doubtful; see the notes after them.", "values": {"electron_mass_mₑ": 4.1, "electron_masses_by_direction_mₑ": {"along a": 1.5, "along b": 26, "along c": "over 50"}, "electron_density_of_states_mass_mₑ": 10, "effective_density_of_conduction_states_at_300_K_per_cm3": 8.5e+20, "conduction_bottom_at": "near k = (0.43, 0.42, 0)", "distance_to_the_next_conduction_band_eV": 0.0, "hole_mass_mₑ": 12, "hole_masses_by_direction_mₑ": {"along a": 5.1, "along c": 32, "along b": "over 50"}, "hole_density_of_states_mass_mₑ": 12, "effective_density_of_valence_states_at_300_K_per_cm3": 1.1e+21, "valence_top_at": "zone-boundary point k = (0.5, 0, 0.5)", "distance_to_the_next_valence_band_eV": 0.0}, "structure": {"cell": {"a": 5.675, "b": 9.027, "c": 14.023}, "sites": [["K", "4a", 0.004, 0.0007, 0.1886], ["K", "4a", 0.0213, 0.8178, 0.8873], ["Sb", "4a", 0.0295, 0.4432, 0.0236], ["S", "4a", 0.0299, 0.7041, 0.6597], ["O", "4a", 0.0824, 0.62, 0.5694], ["O", "4a", 0.0837, 0.348, 0.8688], ["O", "4a", 0.1351, 0.1184, 0.7824], ["O", "4a", 0.2505, 0.7339, 0.7112], ["F", "4a", 0.0493, 0.5959, 0.1284], ["F", "4a", 0.2128, 0.0781, 0.5355], ["F", "4a", 0.2422, 0.5828, 0.9599]], "relaxed_in": "r²SCAN", "starting_structure": "a measured one from the Crystallography Open Database"}, "ground_state": {"method": "r²SCAN", "program": "dft", "energy_above_hull_meV_per_atom": 0, "magnetic_order": "none"}, "notes_on_the_results": {"notes": ["Electrons, whose edge lies at a point near k = (0.43, 0.42, 0): 1.47 mₑ along a, 26.3 along b and 57 along c, with a harmonic mean of 4.09. Their density-of-states mass, with all bands and valleys, is 10.5 mₑ. At the edge's own wavevector, the next band lies 0.01 eV higher. Among the states within 0.1 eV of the edge, that vertical distance falls to zero.", "Holes, whose edge lies at the zone-boundary point k = (0.5, 0, 0.5): 5.06 mₑ along a, 31.8 along c and 59 along b, with a harmonic mean of 12.2. Their density-of-states mass, with all bands and valleys, is 12.5 mₑ. Two bands meet at the edge, to within 5 meV."], "on_the_method": {"known_error": "We have no test on bands as narrow as its electrons' and holes', whose masses depend strongly on the functional, and whose real carriers often hop as small polarons."}}, "run_times": {"this_property": ["r²SCAN single point with band energies, 6 runs (44 atoms, 12 k-points): from 33 s (bands at 26 k-points) to 4.9 min (bands at 320 k-points) on 16 vCPUs (AMD EPYC), summing to 14 min.", "r²SCAN single point with band energies (44 atoms, 12 k-points, bands at 1 k-point): 40 s on 4 vCPUs (AMD EPYC).", "BoltzTraP2, band interpolation and Boltzmann transport (44 atoms, 12 bands, 317 irreducible k-points): 10 s on 4 vCPUs (Intel Xeon).", "Together these used 3.7 vCPU-hours."]}}